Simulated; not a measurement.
{"formula": "NiPt", "space_group": "P4/mmm", "property": "dilute substitutional solute", "of": {"solute": "Sn"}, "method": {"name": "r²SCAN supercell, relaxed in a fixed cell and corrected for its strain", "program": "dft", "known_error": "In pure non-magnetic metals, plain r²SCAN missed 22 measured heats of solution by 0.13 eV on average and up to 0.5, 32 changes of volume by 0.6 Å³ and up to 3.8, with transition metals' the worst, and 18 bindings with a vacancy by 0.07 eV and up to 0.2, and all three heats at saturation were 0.3 to 0.7 eV too high; no compound was checked; no magnet was checked in this functional."}, "notes": ["One atom of Sn took the place of one of Ni or Pt in a ferromagnetic supercell of 64 atoms that repeats every 10.5 Å, and the atoms were relaxed in the fixed cell. Each of two unlike sites was calculated.", "No site between the atoms was calculated. Each relaxation kept its starting symmetry, so a lower form with less would have been missed. Zero-point motion and the entropy of vibrations are left out.", "The values leave out spin–orbit coupling.", "The remaining notes are on the crystal's structure and ground state.", "r²SCAN can give a metal moments that are too large, or that the real one lacks, and can choose the wrong order."], "caution": "Some of these results are doubtful; see the notes after them.", "values": {"replaces": "Ni", "heat_of_solution_from_its_element_eV": -0.64, "chemical_potential_of_the_replaced_atom_for_that_heat_from_its_element_eV": -0.16, "heat_of_solution_at_saturation_eV": 0.47, "change_of_volume_Å3_per_solute_atom": 9.8}, "structure": {"cell": {"a": 2.71, "c": 3.572}, "sites": [["Ni", "1a", 0, 0, 0], ["Pt", "1d", 0.5, 0.5, 0.5]], "relaxed_in": "r²SCAN", "starting_structure": "a calculated one from the Materials Project"}, "ground_state": {"method": "r²SCAN", "program": "dft", "energy_above_hull_meV_per_atom": 0, "magnetic_order": "ferromagnetic"}, "notes_on_the_results": {"notes": ["Its heat of solution on Ni is −0.64 eV, counted from grey Sn (space group Fd-3m), so dissolving it gives off heat. That is for the growth of the host that favours the solute most, with a chemical potential, counted from the element at 0 K, of −0.16 eV for Ni, in equilibrium with solid Ni₃Pt₅ from Alexandria. It would be −0.42 eV on Pt, in the growth that favours each. So those differences aren't site preferences. In a growth in which the host is poorest in Ni, the Sn prefers the site of Ni to that of Pt by 0.33 eV. In a growth in which the host is poorest in Pt, the Sn prefers the site of Ni to that of Pt by 0.11 eV. At saturation the heat on Ni is 0.47 eV, with chemical potentials, counted from the elements at 0 K, of −1.04 eV for Sn and −0.09 eV for Ni, in equilibrium with solid PtSn from the Materials Project. The higher that is, the less dissolves. r²SCAN puts grey tin about 0.1 eV too low beside the metal, which raises a heat that is counted from it.", "Relaxing moves the nearest atoms: 8 Pt by 0.08 Å outwards on average; 4 Ni by 0.05 Å outwards on average. By the cell's stress and the host's bulk modulus, each atom of Sn would swell the crystal by 9.8 Å³, or 74% of a mean atom's volume. For the fixed cell's strain, 0.05 eV has been taken off its energy there. For so large a misfit, larger cells changed the heats by up to 0.2 eV in our tests. The Sn has next to no moment. It changes the crystal's net moment by −1.75 μB.", "The remaining notes are on the crystal's structure and ground state.", "Learned potentials relaxed some other structures of this formula and put them higher, and DFT didn't calculate them, so one may still be lower."]}, "run_times": {"this_property": ["Choice of a supercell: 3 s on 16 vCPUs (Intel Xeon).", "r²SCAN single point, 3 runs (2 atoms, 6,144 k-points, spin-polarised): 10 to 19 s each on 4 vCPUs (AMD EPYC), summing to 46 s.", "r²SCAN single point, 3 runs (64 atoms, 192 k-points, spin-polarised): 6.3 to 11 min each on 16 vCPUs (AMD EPYC), summing to 27 min.", "r²SCAN relaxation in a fixed cell, 4 runs (64 atoms, 3×3×3 k-mesh, spin-polarised): from 1.9 min (4 steps) to 3.7 min (8 steps) on 16 vCPUs (AMD EPYC), summing to 10 min.", "Together these used 9.9 vCPU-hours.", "Its runs, timed or not, include those on the perfect crystal, but not any shared ones behind its elements' energies and its competing phases."]}}